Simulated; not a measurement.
{"formula": "Cs2SiIBr5", "space_group": "I4mm", "property": "band gap", "method": {"name": "HSE06, without phonons or spin–orbit coupling, but for the values that name the coupling", "program": "dft", "known_error": "In our tests on 150 semiconductors to which it gave 1 to 4 eV, HSE06 missed the measured gap by 0.3 eV on average, and was up to about 1 eV too narrow in ionic ones."}, "notes": ["The change that spin–orbit coupling makes to the gap is from HSE06 made self-consistent with it.", "In our tests on 16 gaps under 4 eV, HSE06 with the coupling was 0.2 eV narrower than measured on average, and it can be 1 eV narrower in an ionic crystal."], "structure": {"cell": {"a": 7.667, "c": 10.516}, "sites": [["Cs", "4b", 0, 0.5, 0], ["Si", "2a", 0, 0, 0.2483], ["I", "2a", 0, 0, 0.5034], ["Br", "2a", 0, 0, 0.0188], ["Br", "8c", 0.2236, 0.2236, 0.2496]], "relaxed_in": "r²SCAN+rVV10", "starting_structure": "a calculated one from the Alexandria database"}, "values": {"band_gap_eV": 2.06, "gap_type": "direct", "valence_top_at": "Γ", "conduction_bottom_at": "Γ", "least_direct_gap_eV": 2.06, "band_gap_with_spin_orbit_eV": 1.83, "least_direct_gap_with_spin_orbit_eV": 1.83}, "ground_state": {"method": "r²SCAN+rVV10", "program": "dft", "energy_above_hull_meV_per_atom": 36, "band_gap_eV": 1.42, "band_gap_with_spin_orbit_eV": 1.22, "magnetic_order": "none"}, "run_times": {"this_property": ["HSE06 single point with band energies (9 atoms, 75 k-points, bands at 4 k-points): 36 s on 16 vCPUs (Intel Xeon).", "HSE06 single point (9 atoms, 16 k-points): 7 s on 16 vCPUs (AMD EPYC).", "HSE06+SOC single point (9 atoms, 16 k-points): 83 s on 16 vCPUs (Intel Xeon).", "Together these used 34 vCPU-minutes."]}}